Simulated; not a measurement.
{"formula": "RbCdAuS2", "space_group": "P2/c", "property": "band gap", "method": {"name": "HSE06, without phonons or spin–orbit coupling, but for the values that name the coupling", "program": "dft", "known_error": "In our tests on 150 semiconductors to which it gave 1 to 4 eV, HSE06 missed the measured gap by 0.3 eV on average, and was up to about 1 eV too narrow in ionic ones."}, "notes": ["HSE06's band edges were sought on its k-mesh, at points where the ground state's bands lie at or near their edges, and where its own levels pointed to a narrower gap. So a place that symmetry doesn't fix is usually taken from those bands, and is only rough.", "The change that spin–orbit coupling makes to the gap is from HSE06 made self-consistent with it.", "In our tests on 16 gaps under 4 eV, HSE06 with the coupling was 0.2 eV narrower than measured on average, and it can be 1 eV narrower in an ionic crystal.", "Coordinates of k are in the reciprocal axes of the conventional cell."], "structure": {"cell": {"a": 7.234, "b": 5.608, "c": 6.897, "beta": 107.69}, "sites": [["Rb", "2e", 0, 0.2873, 0.25], ["Cd", "2f", 0.5, 0.989, 0.25], ["Au", "2b", 0.5, 0.5, 0], ["S", "4g", 0.2688, 0.201, 0.9315]], "relaxed_in": "r²SCAN+rVV10", "starting_structure": "a calculated one from the Alexandria database"}, "values": {"band_gap_eV": 2.96, "gap_type": "indirect", "valence_top_at": "zone-boundary point k = (0.5, 0.5, 0)", "conduction_bottom_at": "near k = (0, 0.1, 0)", "least_direct_gap_eV": 3.44, "least_direct_gap_at": "near k = (0, 0.07, 0)", "band_gap_with_spin_orbit_eV": 2.9, "least_direct_gap_with_spin_orbit_eV": 3.31}, "measured": ["Measured on Rb2Au2Cd2S4 (orthorhombic): band gap 2.81 eV."], "ground_state": {"method": "r²SCAN+rVV10", "program": "dft", "energy_above_hull_meV_per_atom": 3, "band_gap_eV": 2.35, "band_gap_with_spin_orbit_eV": 2.29, "magnetic_order": "none"}, "run_times": {"this_property": ["HSE06 single point with band energies, 2 runs (10 atoms): 16 s (18 k-points, bands at 3 k-points) and 34 s (36 k-points, bands at 8 k-points) on 16 vCPUs (Intel Xeon).", "HSE06+SOC single point with band energies (10 atoms, 18 k-points, bands at 3 k-points): 94 s on 16 vCPUs (Intel Xeon).", "Together these used 38 vCPU-minutes."]}}